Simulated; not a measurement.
{"formula": "TlSe", "space_group": "I4/mcm", "property": "sound speeds, the Debye temperature, and rough estimates of the thermal conductivity", "method": {"name": "Christoffel's equation for sound, starting from the crystal as relaxed in PBE", "program": "dft", "run_in": "PBE", "by_quantity": ["Debye temperature, longitudinal speed of sound, transverse speed of sound: PBE, from the elastic constants"], "in_general": "The elastic constants, from strained cells in the ground state's own method, give the speeds and the Debye temperature. Cahill's model gives the conductivity of a glass, and Slack's formula a rough one for the crystal, with no scattering calculated and the anharmonicity guessed from Poisson's ratio. In our test on 51 measured crystals, with r²SCAN's elastic constants, Slack's was typically off by a factor of 2.6, either way. The ground state's own program gives the stresses. Our own scripts fit the elastic constants to them, and apply the published formulas."}, "structure": {"cell": {"a": 8.254, "c": 7.151}, "sites": [["Tl", "4a", 0, 0, 0.25], ["Tl", "4b", 0, 0.5, 0.25], ["Se", "8h", 0.1768, 0.6768, 0]], "relaxed_in": "PBE", "starting_structure": "a measured one from the Crystallography Open Database"}, "values": {"longitudinal_sound_speed_of_a_polycrystal_in_km/s": 2.06, "shear_sound_speed_of_a_polycrystal_in_km/s": 1.08, "Debye_mean_of_the_sound_speeds_in_km/s": 1.18, "highest_sound_speed_in_any_direction_in_km/s": 2.73, "lowest_sound_speed_in_any_direction_in_km/s": 0.89, "acoustic_impedance_of_a_polycrystal_in_MRayl": 15.9, "Debye_temperature_from_the_elastic_constants_in_K": 112, "least_lattice_thermal_conductivity_at_300_K_by_Cahill's_model_in_W/(m_K)": 0.24, "lattice_thermal_conductivity_at_300_K_by_Slack's_formula_in_W/(m_K)": 0.5}, "notes_on_the_results": {"notes": ["Sound, from the elastic constants by the DFT code's PBE: in a polycrystal 2.06 km/s lengthwise and 1.08 in shear, from a bulk modulus of 20.9 GPa, a shear modulus of 9.0 GPa and a density of 7.73 g/cm³. Its acoustic impedance is 15.9 MRayl.", "The three waves' speeds in km/s are 2.01, 1.06 and 0.89 along a; 2.73, 0.89 and 0.89 along c. Over all directions they range from 0.89 to 2.73.", "Debye temperature: 112 K, from a mean speed of 1.18 km/s, which is over the single crystal's directions and weights the slowest waves most.", "Cahill's model gives 0.24 W/(m K) at 300 K for the conductivity that its lattice would have as a glass, which is roughly the least that it could have.", "Slack's formula gives 0.47 W/(m K) at 300 K, for 8 atoms in the primitive cell and a Grüneisen parameter of 1.85, which is only guessed from Poisson's ratio, 0.31. No scattering of phonons was calculated."]}, "run_times": {"this_calculation": ["PBE relaxation in a fixed cell for the elastic constants, 4 runs (8 atoms, 10×10×10 k-mesh): from 36 s (4 steps) to 1.9 min (11 steps) on 16 vCPUs (Intel Xeon), summing to 4.3 min."]}}